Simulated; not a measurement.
{"property": "binding of a point defect to a dislocation", "host": "Si", "host_structure": "diamond-cubic", "dislocation": "Frank partial of interstitial type", "burgers_vector": "1/3⟨111⟩, 3.14 Å long", "line": "⟨110⟩", "fault_plane": "{111}", "form": "5/7 ring, with every atom fourfold (rings as seen along the line)", "defect": "interstitial Li", "series": ["Interstitials at the Frank partial of interstitial type in Si, by defect", "Interstitial Li at the dislocations of Si, by dislocation", "Interstitial Li at the Frank partial of interstitial type in diamond-cubic elements, by host"], "definition": "The defect's energy in the perfect crystal less that at its best place found at the core, each over the same cell without it, so that a positive value means attraction. The defect is defined by the atoms added and removed, and may take any shape. The main value has the Fermi level at the middle of each method's own gap, and on each side the charge that HSE06 makes stable there, among those found. The cores' own bands keep their filling.", "cell": "A periodic cell of 624 atoms, 15.4 Å long along the line, has two straight dislocations of opposite sign, joined by a ribbon of extrinsic stacking fault. Each lies 19 Å from the nearest other, and the cell was strained to cancel its mean stress, except along the line. One dislocation takes the defect.", "method": "Plane-wave PAW DFT in our DFT code, at 0 K, with no vibrations or spin–orbit coupling. Every run has a cutoff of 330 eV (the middle of its fade, and below the program's default for many elements) and Gaussian smearing of 0.01 eV. r²SCAN relaxed the structures, at its own lattice. The values in HSE06 and a dielectric-dependent r²SCAN hybrid (8.5% exact exchange, which is 1/ε∞ in r²SCAN) are single points on those. Each supercell's energy follows our DFT code's search for lower electronic states, magnetic ones included. The reference is a perfect supercell of 576 atoms with the same length along the line. Forces are under 0.02 eV/Å, at the k-point (¼, ¼, ¼). Charged cells have Kumagai and Oba's correction, with r²SCAN's static permittivity (a mean of 11.7), and the two cells are aligned by the potential at the atoms farthest from the cores. A charge counts only where our own test finds its carriers bound to the defect, and not spread through the cell or along a core. A carrier that only a hybrid's own relaxation would trap is missed.", "search": "At the core the learned potential PET-MAD made 96 relaxations, from unlike hollows and other places and from random leaps. At each charge of the main search another learned potential relaxed 76 starts. In 56 more in all, the interstitial had changed places with a near atom. DFT relaxed 13 structures: the lowest of those, and at other charges its own lowest, and some for their likeness to the crystal's best. The perfect crystal was searched likewise, with 2 in DFT.", "known_errors": "This kind of calculation missed its small check against measurements. In Si, r²SCAN binds neutral O 44% and neutral B 90% more strongly than measured, and neutral Au 53% more weakly, though measurements average over sites. A weaker check of sites, mostly against images of nitride alloys, passed with 9 of 10: in eight cases in GaN, AlN and diamond (four from one experiment) r²SCAN puts the solute on the observed side of the core, as its size alone would, and in GaN it picks the dislocation that gathers more Al, but not the one that gathers more Mg. Binding energies in other hosts, and the charge levels, are unchecked. In 15 repeats, a cell with 1.8 times the atoms changed r²SCAN's binding by 0.025 eV (3%) on average, and by up to 0.08 eV (20%) for a charged dopant in GaAs. In 5, a longer line changed it by 0.016 eV (1%) on average. In 29 random cases, two searches from different seeds, one twice as wide and neither with exchanges of atoms, gave main values within 0.05 eV in 25. For a vacancy and an interstitial in SiC they differed by 0.6 and 0.7 eV (19 and 66%). In 6 cases the energy at some charge differed by over 0.1 eV, so the other charges and the levels are less sure. On 67 bindings in 14 semiconductors, r²SCAN in VASP differed by 0.024 eV (2%) on average, and at most by 0.18 eV (43%), for Cu in InP. That leaves out five in which VASP ended in another spin state, and those in which it gave no value. In 58 tests of r²SCAN, PBEsol and RPBE on small cells, these settings gave forces within 0.5% of those at 600 eV with the default cores.", "charge": {"at_the_core": 1, "in_the_perfect_crystal": 1}, "binding_energy_eV": {"r²SCAN": 0.3, "HSE06": 0.29, "dielectric-dependent r²SCAN hybrid": 0.3}, "agreement": "All find attraction. They span 0.01 eV, or 3% of their mean size.", "by_charge": {"+3": {"r²SCAN at the core": "leaves holes in a band", "r²SCAN in the perfect crystal": "not calculated"}, "+1": {"r²SCAN at the core": "10 Si at 2.54–3.11 Å, 0.0 μB", "r²SCAN in the perfect crystal": "10 Si at 2.44–2.75 Å, 0.0 μB", "binding_eV": {"r²SCAN": 0.3, "HSE06": 0.29}}, "0": {"r²SCAN at the core": "leaves electrons in a band", "r²SCAN in the perfect crystal": "leaves electrons in a band"}, "−1": {"r²SCAN at the core": "leaves electrons in a band", "r²SCAN in the perfect crystal": "not calculated"}}, "charge_levels": {"about": "Transitions between the charges that count, in eV above the perfect crystal's valence edge, so with no shallow, hydrogen-like ones. HSE06 has only the charges that r²SCAN makes stable in or near its gap, at the core or in the crystal. The core's are given only within the window in which the clean core stays neutral, as judged by the clean array's bands and by opening a bond to trap two carriers.", "r²SCAN": {"crystal's_gap": 0.77, "in_the_perfect_crystal": "none found", "window": [0.16, 0.42], "at_the_core": "none found", "binding_eV_with_the_Fermi_level_at_the_window's_ends": [0.3, 0.3]}, "HSE06": {"crystal's_gap": 1.15, "in_the_perfect_crystal": "none found", "window": [0.19, 0.8], "at_the_core": "none found", "binding_eV_with_the_Fermi_level_at_the_window's_ends": [0.29, 0.29]}}, "by_place": {"about": "r²SCAN's binding at each unlike place that it relaxed, with the charge +1 there and in the perfect crystal.", "columns": ["x from the core's middle (Å)", "y", "the clean site's volume (% over the crystal's)", "nearest atoms", "binding (eV)"], "rows": [[0.3, -2.5, 1.1, "10 Si at 2.54–3.11 Å", 0.3], [3.9, -3.4, -2.7, "12 Si at 2.53–2.99 Å", 0.27], [-1.6, 1.5, 4.2, "10 Si at 2.50–3.01 Å", 0.21], [-5.1, 1.5, 5.2, "10 Si at 2.48–2.89 Å", 0.11], [5.1, -0.1, -7.8, "10 Si at 2.38–2.78 Å", 0.04], [1.4, 4.9, -1.4, "10 Si at 2.41–2.87 Å", 0.03]]}, "structures_in_r²SCAN": {"about": "Of the main states. Atoms are given in Å from the guest, with z along the line, and at the core y normal to {111}. The crystal's nearest neighbours are 2.36 Å apart. An interstitial's clean site is the six nearest atoms of the clean cell. A Löwdin charge depends on its basis, and suits only a comparison of the two places.", "clean_core": {"period_ang": 3.85, "in_7.70_ang_of_line": {"rings_of_3_4_5_or_7_atoms": {"5": 4, "7": 6}, "atoms_without_their_four_usual_neighbours": {}}, "shortest_and_longest_bonds_ang": {"Si–Si": [2.26, 2.54]}, "least_and_greatest_bond_angle_deg": [86, 133]}, "at_the_core": {"ang_from_the_core's_middle": 2.5, "side": "level with its middle", "clean_site's_Voronoi_volume_percent_over_the_crystal's": 1.1, "electron's_potential_energy_at_the_clean_site_over_the_far_atoms'_eV": 0.03, "nearest_atoms": "10 Si at 2.54–3.11 Å", "host_atoms_that_moved_over_0.3_bonds": 0, "Lowdin_charge_e": 0.75, "moment_added_to_the_cell_muB": 0.0, "charge_correction_eV": 0.06, "atoms": ["Li 0.00 0.00 0.00", "Si 1.57 0.46 -1.94", "Si 1.54 0.48 2.00", "Si -2.23 -1.16 0.55", "Si -2.26 1.33 0.82", "Si 1.21 -1.84 -1.66", "Si -0.19 2.14 1.74", "Si -1.13 -2.14 -1.45", "Si 2.72 0.94 0.04", "Si -0.16 2.11 -2.13", "Si 1.21 -1.82 2.21", "Si -1.11 -2.12 2.43", "Si 0.35 3.40 -0.14", "Si 2.29 -2.69 0.28", "Si -2.23 1.33 -3.03", "Si -2.15 -1.11 -3.33", "Si 2.64 3.20 -0.01", "Si -3.28 2.35 -1.19"]}, "in_the_perfect_crystal": {"nearest_atoms": "10 Si at 2.44–2.75 Å", "host_atoms_that_moved_over_0.3_bonds": 0, "Lowdin_charge_e": 0.75, "moment_added_to_the_cell_muB": 0.0, "charge_correction_eV": 0.07, "atoms": ["Li 0.00 0.00 0.00", "Si 1.15 -0.81 -1.99", "Si 0.00 2.44 0.00", "Si -2.30 -0.81 0.00", "Si 1.15 -0.81 1.99", "Si -2.24 1.58 0.00", "Si 1.12 1.58 -1.94", "Si -1.12 -1.59 -1.94", "Si 1.12 1.58 1.94", "Si -1.12 -1.59 1.94", "Si 2.24 -1.59 0.00"]}}, "run_times": ["r²SCAN relaxation of the host alone in the dipole's cell, with a search for lower electronic states, in our DFT code (624 atoms): 403 s on 32 vCPUs (AMD EPYC).", "a search of a defect's sites and shapes, with the learned potential PET-MAD, 2 runs (576 to 624 atoms): 196 to 462 s each on 16 vCPUs (AMD EPYC, Intel Xeon).", "r²SCAN relaxation of the defect in the dipole's cell, with a search for lower electronic states, in our DFT code, 13 runs (625 atoms): 29 to 56 s each on one H100.", "relaxations with a learned potential, and not DFT, 10 runs (577 to 625 atoms): 4 to 19 s each on one shared H100.", "HSE06 single point of the defect in the dipole's cell, with a search for lower electronic states, in our DFT code, 2 runs (625 atoms): 52 to 53 s each on one H100.", "HSE06 single point of the host alone in the dipole's cell, with a search for lower electronic states, in our DFT code (624 atoms): 51 s on one H200.", "r²SCAN relaxation of carriers that the clean core traps, in the dipole's cell, with a search for lower electronic states, in our DFT code, 2 runs (624 atoms): 420 to 443 s each on 32 vCPUs (AMD EPYC).", "dielectric-dependent r²SCAN hybrid single point of the defect in the dipole's cell, with a search for lower electronic states, in our DFT code (625 atoms): 69 s on one H100.", "dielectric-dependent r²SCAN hybrid single point of the host alone in the dipole's cell, with a search for lower electronic states, in our DFT code (624 atoms): 70 s on one H100.", "r²SCAN relaxation of the host alone in the perfect supercell, with a search for lower electronic states, in our DFT code (576 atoms): 321 s on 32 vCPUs (AMD EPYC).", "r²SCAN relaxation of the defect in the perfect supercell, with a search for lower electronic states, in our DFT code, 2 runs (577 atoms): 25 to 32 s each on one H100.", "HSE06 single point of the defect in the perfect supercell, with a search for lower electronic states, in our DFT code (577 atoms): 47 s on one H100.", "HSE06 single point of the host alone in the perfect supercell, with a search for lower electronic states, in our DFT code (576 atoms): 47 s on one H100.", "dielectric-dependent r²SCAN hybrid single point of the defect in the perfect supercell, with a search for lower electronic states, in our DFT code (577 atoms): 60 s on one H100.", "dielectric-dependent r²SCAN hybrid single point of the host alone in the perfect supercell, with a search for lower electronic states, in our DFT code (576 atoms): 56 s on one H200."]}